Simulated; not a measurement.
{"property": "binding of a point defect to a dislocation", "host": "GaP", "host_structure": "zinc-blende", "dislocation": "30° Shockley partial", "burgers_vector": "1/6⟨112⟩, 2.23 Å long", "line": "⟨110⟩", "glide_plane": "{111}", "core": "Ga core", "form": "glide set, with its core atoms paired along the line", "defect": "Si in place of Ga", "series": ["Substitutes for Ga, and its vacancy, at the 30° Shockley partial (Ga core) in GaP, by defect", "Si in place of Ga at the dislocations of GaP, by dislocation"], "definition": "The defect's energy in the perfect crystal less that at its best place found at the core, each over the same cell without it, so that a positive value means attraction. The defect is defined by the atoms added and removed, and may take any shape. The main value has the Fermi level at the middle of each method's own gap, and on each side the charge that HSE06 makes stable there, among those found. The cores' own bands keep their filling.", "cell": "A periodic cell of 576 atoms, 15.4 Å long along the line, has two straight dislocations of opposite sign, joined by a ribbon of intrinsic stacking fault. Each lies 19 Å from the nearest other, and the cell was strained to cancel its mean stress, except along the line. The two cores are chemically unlike, and can carry opposite charges, which shifts each one's electrostatic potential. One dislocation takes the defect.", "method": "Plane-wave PAW DFT in our DFT code, at 0 K, with no vibrations or spin–orbit coupling. Every run has a cutoff of 330 eV (the middle of its fade, and below the program's default for many elements) and Gaussian smearing of 0.01 eV. r²SCAN relaxed the structures, at its own lattice. The values in HSE06 and a dielectric-dependent r²SCAN hybrid (10.7% exact exchange, which is 1/ε∞ in r²SCAN) are single points on those. Each supercell's energy follows our DFT code's search for lower electronic states, magnetic ones included. The reference is a perfect supercell of 576 atoms with the same length along the line. Forces are under 0.02 eV/Å, at the k-point (¼, ¼, ¼). Charged cells have Kumagai and Oba's correction, with r²SCAN's static permittivity (a mean of 11.4), and the two cells are aligned by the potential at the atoms farthest from the cores. A charge counts only where our own test finds its carriers bound to the defect, and not spread through the cell or along a core. A carrier that only a hybrid's own relaxation would trap is missed.", "search": "At the core the learned potential PET-MAD made 62 relaxations, from unlike sites and from random leaps. At each charge of the main search another learned potential relaxed 42 starts. DFT relaxed 11 structures: the lowest of those and some sites picked for their strain or bonding, and at other charges its own lowest and some with a bond opened. The perfect crystal was searched likewise, with 7 in DFT.", "known_errors": "This kind of calculation missed its small check against measurements. In Si, r²SCAN binds neutral O 44% and neutral B 90% more strongly than measured, and neutral Au 53% more weakly, though measurements average over sites. A weaker check of sites, mostly against images of nitride alloys, passed with 9 of 10: in eight cases in GaN, AlN and diamond (four from one experiment) r²SCAN puts the solute on the observed side of the core, as its size alone would, and in GaN it picks the dislocation that gathers more Al, but not the one that gathers more Mg. Binding energies in other hosts, and the charge levels, are unchecked. In 15 repeats, a cell with 1.8 times the atoms changed r²SCAN's binding by 0.025 eV (3%) on average, and by up to 0.08 eV (20%) for a charged dopant in GaAs. In 5, a longer line changed it by 0.016 eV (1%) on average. In 29 random cases, two searches from different seeds, one twice as wide and neither with exchanges of atoms, gave main values within 0.05 eV in 25. For a vacancy and an interstitial in SiC they differed by 0.6 and 0.7 eV (19 and 66%). In 6 cases the energy at some charge differed by over 0.1 eV, so the other charges and the levels are less sure. On 67 bindings in 14 semiconductors, r²SCAN in VASP differed by 0.024 eV (2%) on average, and at most by 0.18 eV (43%), for Cu in InP. That leaves out five in which VASP ended in another spin state, and those in which it gave no value. In 58 tests of r²SCAN, PBEsol and RPBE on small cells, these settings gave forces within 0.5% of those at 600 eV with the default cores.", "doubts": ["A charged defect's binding here includes the electrostatic potential of a charged line, which depends on the distance to the other core, and in a real crystal on its screening."], "charge": {"at_the_core": 1, "in_the_perfect_crystal": 1}, "binding_energy_eV": {"r²SCAN": 0.68, "HSE06": 0.71, "dielectric-dependent r²SCAN hybrid": 0.71}, "agreement": "All find attraction. They span 0.03 eV, or 4% of their mean size.", "by_charge": {"+2": {"r²SCAN at the core": "3 P + 1 Ga at 2.25–2.51 Å, 1.0 μB, but not stable while the clean core is neutral, so the core itself may hold these carriers", "r²SCAN in the perfect crystal": "not calculated"}, "+1": {"r²SCAN at the core": "3 P + 1 Ga at 2.25–2.51 Å, 0.0 μB", "r²SCAN in the perfect crystal": "4 P at 2.29 Å, 0.0 μB", "binding_eV": {"r²SCAN": 0.68, "HSE06": 0.71}}, "0": {"r²SCAN at the core": "leaves electrons in a band", "r²SCAN in the perfect crystal": "leaves electrons in a band"}, "−1": {"r²SCAN at the core": "changes the other dislocation's bonds, probably by passing carriers to it", "r²SCAN in the perfect crystal": "3 P at 2.28 Å, 0.0 μB, and metastable, as freeing carriers to a band gains 0.39 eV"}, "−3": {"r²SCAN at the core": "not calculated", "r²SCAN in the perfect crystal": "leaves electrons in a band"}}, "charge_levels": {"about": "Transitions between the charges that count, in eV above the perfect crystal's valence edge, so with no shallow, hydrogen-like ones. HSE06 has only the charges that r²SCAN makes stable in or near its gap, at the core or in the crystal. The core's are given only within the window in which the clean core stays neutral, as judged by the clean array's bands and by opening a bond to trap two carriers.", "r²SCAN": {"crystal's_gap": 1.85, "in_the_perfect_crystal": "none found", "window": [0.42, 1.47], "at_the_core": "none found", "binding_eV_with_the_Fermi_level_at_the_window's_ends": [0.68, 0.68]}, "HSE06": {"crystal's_gap": 2.23, "in_the_perfect_crystal": "none found", "window": [0.71, 1.96], "at_the_core": "none found", "binding_eV_with_the_Fermi_level_at_the_window's_ends": [0.71, 0.71]}}, "by_place": {"about": "r²SCAN's binding at each unlike place that it relaxed, with the charge +1 there and in the perfect crystal.", "columns": ["x from the core's middle (Å)", "y", "the clean site's volume (% over the crystal's)", "nearest atoms", "binding (eV)"], "rows": [[0.0, 0.8, 1.9, "3 P + 1 Ga at 2.25–2.51 Å", 0.68], [0.1, 0.8, 1.2, "3 P + 1 Ga at 2.25–2.51 Å", 0.67], [-1.0, 3.8, -4.7, "4 P at 2.25–2.28 Å", 0.45], [-9.5, -8.9, 0.2, "4 P at 2.29 Å", 0.01, "between the dislocations"], [1.8, -2.6, 5.1, "4 P at 2.30–2.34 Å", -0.04]]}, "structures_in_r²SCAN": {"about": "Of the main states. Atoms are given in Å from the guest, with z along the line, and at the core y normal to {111}. The crystal's nearest neighbours are 2.36 Å apart. A Löwdin charge depends on its basis, and suits only a comparison of the two places.", "clean_core": {"period_ang": 7.71, "in_7.71_ang_of_line": {"rings_of_3_4_5_or_7_atoms": {"5": 3}, "atoms_without_their_four_usual_neighbours": {"Ga bonded to 1 Ga and 3 P": 2}}, "shortest_and_longest_bonds_ang": {"Ga–P": [2.32, 2.46], "Ga–Ga": [2.48, 2.48]}, "least_and_greatest_bond_angle_deg": [88, 128]}, "at_the_core": {"ang_from_the_core's_middle": 0.8, "side": "the extra half-plane's (compressed)", "clean_site's_Voronoi_volume_percent_over_the_crystal's": 1.9, "clean_site's_neighbours": {"Ga": 1, "P": 3}, "electron's_potential_energy_at_the_clean_site_over_the_far_atoms'_eV": 0.72, "nearest_atoms": "3 P + 1 Ga at 2.25–2.51 Å", "ang_off_its_site": 0.03, "host_atoms_that_moved_over_0.3_bonds": 0, "Lowdin_charge_e": 0.31, "moment_added_to_the_cell_muB": 0.0, "charge_correction_eV": 0.07, "atoms": ["Si 0.00 0.00 0.00", "P -1.99 -0.99 -0.35", "P 0.00 2.18 -0.60", "P 1.85 -0.98 -0.96", "Ga 0.07 -0.02 2.51", "Ga 3.20 -0.26 0.92", "Ga -1.09 3.05 1.33", "Ga -3.15 -0.25 1.60", "P 2.10 -1.07 2.84", "Ga 2.23 2.94 -0.78", "Ga -1.71 -3.36 0.03", "Ga -3.05 -0.21 -2.35", "P 0.04 2.22 3.19", "Ga 1.71 -3.37 -1.40", "Ga -1.06 2.92 -2.58", "P -1.88 -0.99 3.48", "P 3.31 2.12 1.11", "P -3.24 2.12 1.47", "Ga 3.08 -0.21 -2.90"]}, "in_the_perfect_crystal": {"nearest_atoms": "4 P at 2.29 Å", "ang_off_its_site": 0.0, "host_atoms_that_moved_over_0.3_bonds": 0, "Lowdin_charge_e": 0.47, "moment_added_to_the_cell_muB": 0.0, "charge_correction_eV": 0.07, "atoms": ["Si 0.00 0.00 0.00", "P -2.15 -0.76 0.00", "P 0.00 2.29 0.00", "P 1.08 -0.76 1.87", "P 1.08 -0.76 -1.87", "Ga -1.12 3.13 1.95", "Ga -3.33 0.02 -1.95", "Ga -3.33 0.02 1.95", "Ga 3.35 0.02 1.91", "Ga -1.12 3.13 -1.95", "Ga 1.10 -3.16 -1.91", "Ga 2.25 3.13 0.00", "Ga 1.10 -3.16 1.91", "Ga 3.35 0.02 -1.91", "Ga -2.20 -3.17 0.00", "Ga -0.02 0.02 3.86", "Ga -0.02 0.02 -3.86"]}}, "run_times": ["r²SCAN relaxation of the host alone in the dipole's cell, with a search for lower electronic states, in our DFT code (576 atoms): 46 s on one H200.", "a search of a defect's sites and shapes, with the learned potential PET-MAD, 2 runs (576 atoms): 246 to 248 s each on 16 vCPUs (AMD EPYC, Intel Xeon).", "r²SCAN relaxation of the defect in the dipole's cell, with a search for lower electronic states, in our DFT code, 11 runs (576 atoms): 43 to 241 s each on one H100.", "relaxations with a learned potential, and not DFT, 8 runs (576 atoms): 5 to 9 s each on one shared H100.", "HSE06 single point of the defect in the dipole's cell, with a search for lower electronic states, in our DFT code, 3 runs (576 atoms): 86 to 94 s each on one H100.", "HSE06 single point of the host alone in the dipole's cell, with a search for lower electronic states, in our DFT code (576 atoms): 86 s on one H100.", "r²SCAN relaxation of carriers that the clean core traps, in the dipole's cell, with a search for lower electronic states, in our DFT code, 2 runs (576 atoms): 43 to 76 s each on one H100.", "HSE06 single point of carriers that the clean core traps, in the dipole's cell, with a search for lower electronic states, in our DFT code (576 atoms): 87 s on one H100.", "dielectric-dependent r²SCAN hybrid single point of the defect in the dipole's cell, with a search for lower electronic states, in our DFT code (576 atoms): 118 s on one H100.", "dielectric-dependent r²SCAN hybrid single point of the host alone in the dipole's cell, with a search for lower electronic states, in our DFT code (576 atoms): 116 s on one H200.", "r²SCAN relaxation of the host alone in the perfect supercell, with a search for lower electronic states, in our DFT code (576 atoms): 35 s on one H200.", "r²SCAN relaxation of the defect in the perfect supercell, with a search for lower electronic states, in our DFT code, 7 runs (576 atoms): 42 to 114 s each on one H100.", "HSE06 single point of the defect in the perfect supercell, with a search for lower electronic states, in our DFT code, 2 runs (576 atoms): 91 to 101 s each on one H100.", "HSE06 single point of the host alone in the perfect supercell, with a search for lower electronic states, in our DFT code (576 atoms): 79 s on one H200.", "dielectric-dependent r²SCAN hybrid single point of the defect in the perfect supercell, with a search for lower electronic states, in our DFT code (576 atoms): 126 s on one H100.", "dielectric-dependent r²SCAN hybrid single point of the host alone in the perfect supercell, with a search for lower electronic states, in our DFT code (576 atoms): 112 s on one H200."]}